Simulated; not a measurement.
{"formula": "CaZnSbF", "space_group": "P4/nmm", "property": "Bader charges", "method": {"name": "r²SCAN, with Bader's analysis of the density", "program": "our DFT code", "known_error": "In our tests on over 100 crystals, our DFT code's and VASP's mean charges of an element differed by 0.01 e in the median, and by about 0.3 e at most, in perchlorates, where our DFT code's match a calculation with all the electrons."}, "notes": ["A Bader charge is not an oxidation state: in a salt it's usually smaller, and in an alloy it also counts how the atoms share the space.", "Our own script averages the atoms' charges, and gives any maximum of the density on a bond between two like atoms of a non-metal or metalloid to those atoms.", "The values leave out spin–orbit coupling.", "The remaining notes are on the crystal's structure and ground state.", "With spin–orbit coupling a gap in r²SCAN is usually too narrow, so it needn't be nearer the real one than the gap without."], "caution": "The crystal's structure or ground state is in some doubt; see the notes after the results.", "structure": {"origin_choice": 2, "cell": {"a": 4.162, "c": 9.204}, "sites": [["Ca", "2c", 0.25, 0.25, 0.3717], ["Zn", "2a", 0.75, 0.25, 0], ["Sb", "2c", 0.25, 0.25, 0.812], ["F", "2b", 0.75, 0.25, 0.5]], "relaxed_in": "r²SCAN", "starting_structure": "a calculated one from the Alexandria database"}, "values": {"mean_charges_e": {"Ca": 1.6, "Zn": 0.35, "Sb": -1.07, "F": -0.89}, "mean_basin_volumes_Å3": {"Ca": 13.4, "Zn": 15.6, "Sb": 36.6, "F": 14.1}}, "ground_state": {"method": "r²SCAN", "program": "our DFT code", "energy_above_hull_meV_per_atom": 44, "magnetic_order": "none"}, "notes_on_the_results": {"notes": ["The remaining notes are on the crystal's structure and ground state.", "Without spin–orbit coupling, a narrow gap in r²SCAN of a compound of Sb, Te, Hg or Tl can be too wide as well as too narrow."]}, "run_times": {"this_property": ["Our DFT code, r²SCAN single point with Bader charges (8 atoms, 256 k-points): 11 s on 4 vCPUs (AMD EPYC)."]}}